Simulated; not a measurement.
{"formula": "Sr2CoO4", "space_group": "Cmce", "property": "effective masses", "method": {"name": "r²SCAN+U without spin–orbit coupling or phonons, as the bare bands' conductivity masses, averaged over each edge's carriers at 300 K", "program": "The DFT code and BoltzTraP2 26.3.1"}, "notes": ["A carrier's mass is the harmonic mean over directions.", "The distance to the next band is the least at one k-point, among the states within 0.1 eV of the edge.", "A density-of-states mass is that of one band with both spins which would hold as many carriers.", "The moments are held in their order, which a real crystal may have lost at 300 K. Another order, even of nearly the same energy, can halve or double a heavy mass.", "Values are capped at 50 mₑ. A heavier mass is only rough, and the interpolation's noise can make it far too light.", "These masses can depend strongly on the U, and with the same U two codes differed by a quarter in one of our tests. Real carriers in such a crystal may hop as small polarons, which are left out.", "Coordinates of k are in the reciprocal axes of the conventional cell.", "The remaining notes are on the crystal's structure and ground state.", "In our tests on oxides, the gap in r²SCAN with a U missed measured ones by 0.5 eV on average, and was about as often too wide as too narrow.", "r²SCAN+U can choose the wrong magnetic order, or give one to a crystal that really has none."], "caution": "Some of these results are doubtful; see the notes after them.", "values": {"electron_mass_mₑ": 5.2, "electron_masses_by_direction_mₑ": {"along b": 3.5, "along c": 3.5, "along a": "over 50"}, "electron_density_of_states_mass_mₑ": 6.1, "effective_density_of_conduction_states_at_300_K_per_cm3": 3.8e+20, "conduction_bottom_at": "Γ", "distance_to_the_next_conduction_band_of_its_spin_eV": 0.16, "distance_to_the_conduction_bottom_of_the_other_spin_eV": 0.22, "hole_mass_mₑ": 1.2, "hole_masses_by_direction_mₑ": {"along b": 0.91, "along c": 0.95, "along a": 2.8}, "hole_density_of_states_mass_mₑ": 2.5, "effective_density_of_valence_states_at_300_K_per_cm3": 9.7e+19, "valence_top_at": "near k = (0.94, 0.37, 0)", "distance_to_the_next_valence_band_of_its_spin_eV": 0.15, "distance_to_the_valence_top_of_the_other_spin_eV": 0.13}, "structure": {"cell": {"a": 12.538, "b": 5.415, "c": 5.415}, "sites": [["Sr", "8d", 0.3552, 0, 0], ["Co", "4a", 0, 0, 0], ["O", "8d", 0.1585, 0, 0], ["O", "8f", 0, 0.2301, 0.2301]], "relaxed_in": "r²SCAN+U (U = 2.3 eV on Co)", "starting_structure": "a calculated one from the Materials Project"}, "ground_state": {"method": "r²SCAN+U", "program": "dft", "energy_above_hull_meV_per_atom": 0, "magnetic_order": "ferromagnetic", "kind_of_order_is_decided_in_this_method": false}, "notes_on_the_results": {"notes": ["Electrons, whose edge lies at Γ: 3.45 mₑ along b, 3.46 along c and over 1700 along a, with a harmonic mean of 5.17. Their density-of-states mass, that of one band with both spins which would hold as many carriers as all their valleys do, is 6.14 mₑ. At the edge's own wavevector, the next band of its spin lies 0.16 eV higher. Among the states within 0.1 eV of the edge, that vertical distance is no smaller. The other spin's edge lies about 0.22 eV higher.", "The gap of these bands, 0.78 eV, is well under HSE06's, 1.75, but HSE06 can overstate the gaps of such compounds, so either may be the nearer.", "The remaining notes are on the crystal's structure and ground state.", "The crystal's relaxation began in space group C2/m with 28 atoms in the primitive cell, and ended within 0.03 Å of the higher symmetry of space group Cmce.", "The magnetic order is undecided, since the lowest states are too close to rank with confidence."], "on_the_method": {"known_error": "We have no test on magnets or on bands as narrow as its electrons', whose masses depend strongly on the functional and the U, and whose real carriers often hop as small polarons."}}, "run_times": {"this_property": ["r²SCAN+U single point with band energies, 7 runs (14 atoms, 200 k-points, spin-polarised): from 6 s (bands at 2 k-points) to 24 s (bands at 262 k-points) on 16 vCPUs, summing to 1.7 min.", "BoltzTraP2, band interpolation and Boltzmann transport (14 atoms, 14 bands, 627 irreducible k-points): 26 s on 4 vCPUs (Intel Xeon).", "Together these used 28 vCPU-minutes."]}}